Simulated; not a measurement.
{"material": "amorphous SiO₂/largely crystalline HfO₂ with an oxide layer of 75% Li and 25% Th", "family": "dipole layers between amorphous silica and largely crystalline hafnia", "design": {"dopant": "Th", "codopant": "Li", "share": 75}, "added_cations_1e14_per_cm2": {"Li": 5.44, "Th": 1.81}, "method": "Learned potentials made this structure. NEP89 quenched the two films, and PET-MAD relaxed them, and then, with every mass set to 25 u, melted the middle of the stack at 5000 K, held it at 3200 K for 4.5 ps, cooled it to 1400 K in 9 ps and then to 100 K, and relaxed it. r²SCAN at 500 eV (PAW, Γ point, dipole correction) then relaxed it for up to 12 steps, towards 0.12 eV/Å. Atoms tagged 0 stayed where the potentials put them, and those tagged 2 moved as one body. The undoped stacks' and crystalline oxides' values were calculated beforehand in the DFT code, with the same PAW files. A threshold shift is the vacuum step of a blank, which is the same stack with a layer of HfO₂, less this stack's.", "check_against_measurements": "This method missed its check: for six elements, differences between mean shifts were 0.32 V off, where 0.25 was allowed and predicting no change gives 0.44. That supports a large change's direction, and not its size. The other quantities are unchecked. No measured shift was compared for Li. No measured shift was compared for Th.", "limits": "There is no silicon channel, gate metal or fixed charge, and the layer was put at the interface by hand. The potentials have no explicit long-range electrostatics. PET-MAD's energies favour large dipoles more than r²SCAN's do, so it probably exaggerates differences between layers. The slab's free faces can set its gap. The melt's height is fixed by an assumed volume for each oxide, which the added thickness mostly repeats.", "note": "This is one small glass. Its step scatters from glass to glass by 0.6 to 1.2 V, depending on the layer, so only the mean of many is a prediction. A state's shares are as the DFT code divides it among the atoms, and another division would give other shares.", "zero_of_the_shifts": "The blank only adds HfO₂ to HfO₂, which should shift nothing, yet its vacuum step lies 0.26 ± 0.05 V from that of the stack with no layer, for an unknown cause. So the zero of these shifts is unsure by about that much, and those from the blank were mostly more negative than the measured ones.", "threshold_shift_of_all_cells_V": {"mean": -0.895, "standard_error": 0.072, "cells": 128, "mean_from_the_stack_with_no_layer": -0.631}, "r2SCAN": {"vacuum_step_hafnia_less_silica_eV": -0.849, "slab_gap_eV": 4.473, "highest_filled_state_shares": {"Si": 0.03, "O": 0.94, "Hf": 0.01, "Th": 0.0, "Li": 0.02}, "lowest_empty_state_shares": {"Si": 0.0, "O": 0.4, "Hf": 0.6, "Th": 0.0, "Li": 0.0}, "threshold_shift_V": -1.063, "largest_force_left_eV_per_angstrom": 0.086, "dopants": {"Li": {"effective_coordination_number": 3.13, "oxygen_bond_angstrom": 1.939, "share_of_its_oxygens_on_Si": 0.56, "share_of_its_oxygens_on_Hf": 0.61}, "Th": {"effective_coordination_number": 6.05, "oxygen_bond_angstrom": 2.343, "share_of_its_oxygens_on_Si": 0.31, "share_of_its_oxygens_on_Hf": 0.69}}, "Si_O_Si_bridges": 44, "oxygens_on_one_Si": 8, "O_O_bonds": 0}, "structure_from_the_learned_potentials": {"cell_angstrom": [10.5, 10.5, 28.0], "elements": "Si Si O O O O Si Si O Si Si Si O O Si O O O O O Si Si Si O Si Si O O Si Si O Si O O O O O Si Si O O O O O O O O O O O Si O Si O O O Si O O O Si O O O O O O O O Si Si O O O O O O O O Hf Hf O Hf Hf O O Hf O O Hf Hf O O O Hf O O O O O O O Hf O O Hf Hf Hf Hf O O Hf Hf O O O Hf Hf O O O O O O Hf O O Hf Hf O O O O Hf O O Hf O O O Hf O Hf O O Th Li Li O Li Li Li O Th O O O Li O", "tags": "010100010111011111010101011000001110111100011011101101011010000110011010122222112222222112211212121211111112222112212221112122121212211111221111111111111111111", "positions_angstrom": [[0.085, 1.847, 6.271], [0.948, 7.994, 9.221], [5.733, 1.923, 8.934], [1.601, 4.407, 11.274], [9.48, 2.924, 5.64], [9.494, 8.159, 6.211], [8.336, 3.964, 6.267], [0.782, 0.87, 12.462], [6.788, 7.422, 5.981], [3.226, 4.298, 11.144], [6.946, 1.898, 10.038], [3.428, 9.669, 13.012], [6.843, 3.628, 5.692], [2.159, 4.826, 14.336], [4.438, 7.274, 11.21], [3.719, 5.827, 11.034], [5.813, 6.984, 12.033], [9.043, 9.782, 15.436], [8.656, 5.58, 6.162], [7.132, 7.013, 14.237], [0.212, 9.227, 6.562], [0.282, 3.512, 11.112], [4.4, 2.756, 8.538], [9.546, 4.011, 12.147], [8.275, 7.118, 6.643], [8.831, 7.039, 9.679], [0.915, 8.572, 10.734], [4.267, 8.167, 5.2], [3.259, 9.254, 5.95], [3.869, 7.798, 8.318], [1.657, 8.867, 5.839], [5.261, 3.991, 5.953], [6.553, 1.753, 13.655], [8.232, 5.785, 10.53], [9.802, 7.81, 12.908], [4.216, 2.88, 5.328], [3.593, 8.344, 12.073], [6.305, 0.48, 12.682], [6.204, 6.073, 13.374], [3.684, 3.386, 9.872], [1.594, 2.156, 5.722], [10.28, 0.24, 6.075], [2.362, 7.375, 8.746], [4.716, 7.872, 9.716], [2.167, 0.042, 12.488], [8.092, 7.309, 8.263], [8.395, 1.569, 9.376], [3.781, 3.643, 12.544], [7.212, 3.35, 10.74], [3.715, 9.208, 7.52], [8.028, 4.515, 11.518], [8.8, 8.384, 10.616], [5.203, 6.975, 5.879], [7.147, 4.855, 12.813], [8.313, 3.641, 7.847], [7.176, 9.872, 13.448], [10.066, 8.748, 11.679], [0.012, 2.103, 7.872], [10.378, 6.763, 9.235], [4.516, 6.73, 7.318], [3.172, 1.799, 5.999], [5.078, 5.465, 5.253], [3.427, 1.845, 7.61], [0.636, 1.734, 13.82], [10.042, 3.769, 9.726], [3.462, 0.288, 5.442], [4.916, 3.97, 7.565], [4.687, 0.203, 12.755], [6.635, 0.754, 11.122], [9.313, 2.744, 8.741], [3.671, 4.313, 14.085], [0.502, 9.185, 8.18], [0.71, 1.974, 11.254], [4.308, 4.245, 20.988], [1.832, 2.49, 22.745], [4.641, 5.994, 22.799], [9.891, 2.487, 22.8], [1.832, 5.992, 22.746], [8.131, 0.758, 17.31], [9.403, 6.045, 17.346], [3.198, 9.491, 21.272], [7.081, 9.493, 22.744], [5.786, 7.74, 22.374], [0.534, 4.237, 22.375], [4.308, 0.742, 20.988], [1.781, 7.742, 20.787], [0.534, 7.738, 22.374], [2.777, 7.46, 17.006], [5.634, 9.516, 18.679], [0.537, 0.738, 22.375], [8.449, 9.49, 21.272], [2.893, 4.395, 17.2], [5.426, 4.417, 17.124], [9.561, 0.739, 20.987], [4.08, 2.76, 17.151], [7.031, 7.738, 20.787], [8.171, 9.435, 19.126], [1.832, 9.49, 22.745], [0.173, 7.824, 17.05], [7.082, 5.993, 22.747], [0.385, 2.462, 18.981], [0.417, 9.507, 18.925], [6.808, 4.261, 18.655], [8.125, 7.701, 17.159], [8.283, 4.262, 17.278], [1.542, 7.768, 18.653], [1.516, 4.169, 18.682], [3.197, 5.994, 21.273], [5.784, 0.741, 22.375], [4.64, 9.491, 22.799], [7.079, 2.49, 22.744], [7.611, 0.679, 15.166], [9.459, 9.469, 17.437], [9.892, 5.988, 22.797], [1.781, 4.241, 20.789], [5.451, 7.543, 16.975], [8.448, 2.488, 21.273], [8.448, 5.989, 21.272], [4.638, 2.494, 22.8], [3.0, 0.981, 17.059], [2.95, 2.563, 19.066], [2.908, 6.034, 19.187], [9.558, 4.237, 20.988], [5.626, 2.322, 18.444], [3.198, 2.493, 21.272], [7.031, 0.74, 20.788], [0.197, 0.724, 17.107], [5.783, 4.242, 22.376], [9.405, 2.437, 17.529], [7.028, 4.242, 20.789], [8.138, 6.015, 19.116], [1.781, 0.743, 20.787], [9.559, 7.74, 20.985], [6.751, 7.743, 18.697], [5.888, 0.327, 16.189], [5.622, 6.028, 19.058], [6.731, 0.675, 18.727], [0.323, 3.858, 16.871], [4.31, 7.743, 20.986], [9.891, 9.488, 22.799], [1.606, 0.74, 18.636], [0.396, 5.909, 18.705], [4.21, 6.002, 17.605], [2.895, 9.462, 18.965], [4.835, 5.492, 14.088], [0.046, 3.913, 14.623], [1.369, 7.125, 15.626], [7.668, 8.208, 12.74], [8.996, 2.262, 15.414], [6.853, 7.804, 15.766], [9.085, 7.359, 14.469], [4.642, 1.997, 13.677], [9.859, 5.865, 15.354], [4.115, 9.484, 16.744], [8.1, 2.513, 19.17], [4.042, 3.069, 15.072], [3.345, 9.29, 14.567], [10.489, 0.624, 15.216], [10.079, 10.325, 12.145]]}, "structure_after_r2SCAN": {"cell_angstrom": [10.5, 10.5, 28.0], "elements": "Si Si O O O O Si Si O Si Si Si O O Si O O O O O Si Si Si O Si Si O O Si Si O Si O O O O O Si Si O O O O O O O O O O O Si O Si O O O Si O O O Si O O O O O O O O Si Si O O O O O O O O Hf Hf O Hf Hf O O Hf O O Hf Hf O O O Hf O O O O O O O Hf O O Hf Hf Hf Hf O O Hf Hf O O O Hf Hf O O O O O O Hf O O Hf Hf O O O O Hf O O Hf O O O Hf O Hf O O Th Li Li O Li Li Li O Th O O O Li O", "tags": "010100010111011111010101011000001110111100011011101101011010000110011010122222112222222112211212121211111112222112212221112122121212211111221111111111111111111", "positions_angstrom": [[0.085, 1.847, 6.271], [0.953, 7.998, 9.217], [5.733, 1.923, 8.934], [1.591, 4.451, 11.236], [9.48, 2.924, 5.64], [9.494, 8.159, 6.211], [8.336, 3.964, 6.267], [0.786, 0.909, 12.387], [6.788, 7.422, 5.981], [3.217, 4.337, 11.104], [6.954, 1.896, 10.021], [3.418, 9.72, 12.936], [6.843, 3.628, 5.692], [2.162, 4.905, 14.273], [4.447, 7.298, 11.182], [3.712, 5.862, 10.984], [5.827, 6.991, 11.983], [9.015, 9.873, 15.355], [8.656, 5.58, 6.162], [7.146, 7.038, 14.178], [0.212, 9.227, 6.562], [0.284, 3.547, 11.062], [4.4, 2.756, 8.538], [9.542, 4.019, 12.101], [8.275, 7.118, 6.643], [8.839, 7.05, 9.672], [0.929, 8.586, 10.72], [4.267, 8.167, 5.2], [3.259, 9.254, 5.95], [3.869, 7.798, 8.318], [1.657, 8.867, 5.839], [5.261, 3.991, 5.953], [6.542, 1.798, 13.581], [8.231, 5.801, 10.519], [9.819, 7.854, 12.883], [4.216, 2.88, 5.328], [3.605, 8.37, 12.039], [6.289, 0.499, 12.641], [6.212, 6.093, 13.328], [3.67, 3.402, 9.85], [1.594, 2.156, 5.722], [10.28, 0.24, 6.075], [2.362, 7.375, 8.746], [4.73, 7.896, 9.694], [2.166, 0.079, 12.373], [8.092, 7.309, 8.263], [8.406, 1.565, 9.368], [3.774, 3.687, 12.498], [7.214, 3.358, 10.708], [3.715, 9.208, 7.52], [8.022, 4.524, 11.488], [8.812, 8.403, 10.593], [5.203, 6.975, 5.879], [7.138, 4.857, 12.781], [8.313, 3.641, 7.847], [7.118, 9.888, 13.44], [10.078, 8.782, 11.648], [0.012, 2.103, 7.872], [10.384, 6.766, 9.232], [4.516, 6.73, 7.318], [3.172, 1.799, 5.999], [5.078, 5.465, 5.253], [3.427, 1.845, 7.61], [0.652, 1.779, 13.738], [10.04, 3.808, 9.684], [3.462, 0.288, 5.442], [4.916, 3.97, 7.565], [4.668, 0.257, 12.671], [6.664, 0.742, 11.091], [9.313, 2.744, 8.741], [3.66, 4.368, 14.033], [0.502, 9.185, 8.18], [0.709, 2.009, 11.175], [4.223, 4.332, 20.888], [1.746, 2.576, 22.646], [4.555, 6.082, 22.7], [9.805, 2.574, 22.701], [1.746, 6.079, 22.647], [8.099, 0.845, 17.226], [9.358, 6.125, 17.257], [3.112, 9.578, 21.173], [6.995, 9.58, 22.645], [5.7, 7.828, 22.275], [0.449, 4.324, 22.276], [4.223, 0.83, 20.889], [1.695, 7.829, 20.688], [0.448, 7.825, 22.274], [2.74, 7.543, 16.909], [5.572, 9.59, 18.587], [0.451, 0.825, 22.276], [8.363, 9.577, 21.173], [2.861, 4.465, 17.114], [5.39, 4.494, 17.034], [9.475, 0.826, 20.888], [4.044, 2.826, 17.086], [6.945, 7.825, 20.688], [8.102, 9.52, 19.027], [1.746, 9.577, 22.646], [0.134, 7.913, 16.956], [6.997, 6.08, 22.648], [0.325, 2.545, 18.914], [0.354, 9.59, 18.847], [6.76, 4.341, 18.556], [8.088, 7.784, 17.06], [8.245, 4.339, 17.187], [1.493, 7.851, 18.551], [1.468, 4.253, 18.585], [3.112, 6.081, 21.173], [5.698, 0.828, 22.276], [4.554, 9.578, 22.7], [6.993, 2.577, 22.645], [7.582, 0.764, 15.116], [9.421, 9.55, 17.359], [9.806, 6.075, 22.698], [1.695, 4.328, 20.69], [5.416, 7.622, 16.874], [8.362, 2.575, 21.174], [8.362, 6.076, 21.173], [4.552, 2.581, 22.701], [2.964, 1.054, 16.981], [2.887, 2.647, 18.974], [2.847, 6.118, 19.085], [9.473, 4.324, 20.889], [5.577, 2.414, 18.387], [3.112, 2.58, 21.173], [6.945, 0.827, 20.689], [0.163, 0.809, 17.025], [5.697, 4.329, 22.277], [9.369, 2.517, 17.462], [6.943, 4.329, 20.69], [8.08, 6.102, 19.014], [1.695, 0.83, 20.688], [9.474, 7.827, 20.886], [6.702, 7.822, 18.596], [5.836, 0.451, 16.16], [5.565, 6.112, 18.97], [6.67, 0.75, 18.623], [0.295, 3.925, 16.802], [4.224, 7.83, 20.886], [9.805, 9.575, 22.7], [1.559, 0.822, 18.544], [0.345, 5.992, 18.609], [4.168, 6.079, 17.515], [2.836, 9.544, 18.859], [4.835, 5.536, 14.036], [0.043, 3.965, 14.562], [1.317, 7.168, 15.536], [7.68, 8.256, 12.7], [8.988, 2.332, 15.326], [6.818, 7.866, 15.68], [9.077, 7.431, 14.443], [4.637, 2.054, 13.608], [9.858, 5.927, 15.282], [4.078, 9.552, 16.666], [8.04, 2.594, 19.073], [4.027, 3.114, 15.002], [3.312, 9.381, 14.496], [10.456, 0.707, 15.141], [10.075, 10.368, 12.079]]}, "run_times": ["melt and quench of 2 cells with the learned potential PET-MAD, 64 runs (159 atoms): 2,558 to 6,768 s each on 4 vCPUs (AMD EPYC, Intel Xeon).", "r²SCAN relaxation, 128 runs (159 atoms): 116 to 1,027 s each on 16 vCPUs (AMD EPYC, Intel Xeon).", "HSE06 single point, 4 runs (159 atoms): 545 to 753 s each on 16 vCPUs (Intel Xeon)."]}